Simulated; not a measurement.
{"formula": "Sb2O5", "space_group": "C2/c", "property": "large polarons", "method": {"name": "r²SCAN, by Fröhlich's model and Feynman's solution of it, from the band masses, the Born charges and the vibrations at Γ", "program": "dft", "known_error": "In our tests on six simple semiconductors and halides, the electrons' coupling lay within 20% of the value that follows from measurements in five (listed by Devreese, arXiv:cond-mat/0004497) and was half of it in CuCl (whose measured phonon we took from memory), and holes, edges of d or f bands and compounds of Pb, Bi or Po weren't tested."}, "notes": ["Spin–orbit coupling is left out. Where the edge is made of the p, d or f levels of Sb, it can change a mass severalfold, and the other values change with the mass.", "Masses are in electron masses, at the polar phonons' energy from each band edge, and α is the Fröhlich coupling. The model leaves out short-range forces, which can trap a carrier whatever its α.", "Here k is in the reciprocal vectors of the cell that is given.", "The remaining notes are on the crystal's structure and ground state.", "The gap in r²SCAN is typically 20 to 30% too narrow, by our tests."], "caution": "Some of these results are doubtful; see the notes after them.", "values": {"electron_frohlich_coupling": 1.05, "electron_polaron_binding_meV": 72, "electron_polaron_mass_m_e": 0.31, "hole_frohlich_coupling": null, "hole_polaron_binding_meV": null, "hole_polaron_mass_m_e": null, "mean_longitudinal_polar_phonon_meV": 68}, "structure": {"cell": {"a": 12.697, "b": 4.807, "c": 5.447, "beta": 103.74}, "sites": [["Sb", "8f", 0.1381, 0.241, 0.2805], ["O", "4e", 0, 0.4191, 0.25], ["O", "8f", 0.1029, 0.0848, 0.951], ["O", "8f", 0.2026, 0.4209, 0.6234]], "relaxed_in": "r²SCAN", "starting_structure": "a measured one from the Crystallography Open Database"}, "ground_state": {"method": "r²SCAN", "program": "dft", "energy_above_hull_meV_per_atom": 0, "magnetic_order": "none"}, "notes_on_the_results": {"notes": ["ε∞ is 4.55 and ε₀ is 13.2, and 1/ε∞ − 1/ε₀, as a mean over directions, is 0.144. The longitudinal polar modes that screen most lie between 35 and 110 meV. One mean stands for them only roughly.", "Electrons, at Γ: the conductivity mass is 0.26, and α uses ⟨√m⟩² = 0.26. Summed over the polar modes, α is 1.05, and with a mean phonon of 68 meV the length √(ħ/2mω) is 14.8 Å. The polaron is bound by 72.4 meV, and its mass is 0.31.", "Holes, at a point near k = (0.24, 0, −0.15): the conductivity mass is 2.3, and α uses ⟨√m⟩² = 2.7. Summed over the polar modes, α is 3.44, and with a mean phonon of 68 meV the length √(ħ/2mω) is 4.6 Å. The polaron is bound by 244 meV, and its mass is 5.6. With the band's anisotropy, the coupling is taken to add to the polaron's mass as α = 3.90 would in a round band. By direction and band, the masses run from about 1.5 to 6.4 or more, so one mass stands for them only roughly. So heavy a carrier, with so short a length, may really be a small polaron, which this model doesn't describe. None of these numbers for the holes counts as a value, since in r²SCAN another valley at a point near k = (1, 0.36, 0), or a flat stretch of the band, lies within 0.05 eV of their edge, and the model leaves that out.", "With so narrow a calculated gap, ε∞ and a light band's mass can be far off, and the polarons' values with them."]}, "run_times": {"this_property": ["r²SCAN DFPT Γ-point phonons, permittivity and Born charges with their ground state (14 atoms, 162 k-points, 162-point k-mesh for the density and further k-points of its own for the field's response): 1.8 min on 16 vCPUs (AMD EPYC).", "r²SCAN single point with band energies, 2 runs (14 atoms, 60 k-points): 6 s (bands at 105 k-points) and 10 s (bands at 196 k-points) on 16 vCPUs (AMD EPYC).", "r²SCAN single point with band energies, 3 runs (14 atoms, 60 k-points): from 6 s (bands at 16 k-points) to 7 s (bands at 27 k-points) on 4 vCPUs (AMD EPYC), summing to 19 s.", "Together these used 35 vCPU-minutes."]}}